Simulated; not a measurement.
{"formula": "Re4Si7", "space_group": "Cm", "property": "cell", "units": {"volume": "Å³ per atom", "a": "Å", "b": "Å", "c": "Å", "β": "degrees"}, "notes": ["A calculated cell leaves out zero-point and thermal expansion, unless its method names them.", "The starting structure is a calculated one from the Materials Project, with 22 atoms in the primitive cell.", "The semiconductor called ReSi₂ lacks an eighth of that Si. This is Re₄Si₇, with those vacancies ordered.", "A method without structure_from relaxed the crystal itself. Its time sums all of its runs on this crystal, with any search of magnetic orders. A method with structure_from starts from that ground state, whose runs its time leaves out, and so does one with relaxed_again_from, which then relaxes the crystal by its own method. Runs on elements and free atoms, which many crystals share, are mostly left out too. Machines differ, so like runs' times can differ severalfold. K-points are counted before symmetry."], "calculated": {"the local density approximation": [{"method": "LDA", "program": "our DFT code", "values": {"volume": 13.38, "a": 22.961, "b": 3.115, "c": 8.241, "β": 92.72}, "vCPU_hours": 0.91, "longest_run": "Our DFT code, LDA single point with band energies (22 atoms, 225 k-points, bands at 301 k-points): 47 s on 16 vCPUs (Intel Xeon)"}], "GGAs": [{"method": "BLYP", "program": "our DFT code", "values": {"volume": 14.6}, "vCPU_hours": 0.71, "longest_run": "Our DFT code, BLYP relaxation (22 atoms, 144 k-points, 8 steps): 35 s on 16 vCPUs (Intel Xeon)", "notes_on_the_results": {"notes": ["Its relaxed structure has space group C2/m."]}}, {"method": "PBE", "program": "VASP 6.6.1", "values": {"volume": 13.91, "a": 23.268, "b": 3.158, "c": 8.339, "β": 92.8}}, {"method": "PBE", "program": "our DFT code", "values": {"volume": 13.91, "a": 23.27, "b": 3.157, "c": 8.34, "β": 92.8}, "vCPU_hours": 0.82, "longest_run": "Our DFT code, PBE single point (22 atoms, 400 k-points): 40 s on 16 vCPUs (Intel Xeon)"}, {"method": "PBEsol", "program": "our DFT code", "values": {"volume": 13.59, "a": 23.077, "b": 3.13, "c": 8.286, "β": 92.69}, "vCPU_hours": 0.96, "longest_run": "Our DFT code, PBEsol single point with band energies (22 atoms, 225 k-points, bands at 301 k-points): 79 s on 16 vCPUs (AMD EPYC)"}, {"method": "revPBE", "program": "our DFT code", "values": {"volume": 14.03, "a": 23.34, "b": 3.167, "c": 8.363, "β": 92.82}, "vCPU_hours": 0.84, "longest_run": "Our DFT code, revPBE single point with band energies (22 atoms, 225 k-points, bands at 230 k-points): 45 s on 16 vCPUs (Intel Xeon)"}, {"method": "RPBE", "program": "our DFT code", "values": {"volume": 14.08, "a": 23.366, "b": 3.17, "c": 8.371, "β": 92.82}, "vCPU_hours": 0.93, "longest_run": "Our DFT code, RPBE relaxation (22 atoms, 144 k-points, 7 steps): 81 s on 16 vCPUs (Intel Xeon)"}], "GGAs with dispersion forces": [{"method": "BEEF-vdW", "program": "VASP 6.6.1", "values": {"volume": 13.84, "a": 23.222, "b": 3.151, "c": 8.334, "β": 92.7}}, {"method": "optB86b-vdW", "program": "VASP 6.6.1", "values": {"volume": 13.84, "a": 23.228, "b": 3.153, "c": 8.323, "β": 92.83}}, {"method": "optB88-vdW", "program": "VASP 6.6.1", "values": {"volume": 14.07, "a": 23.384, "b": 3.176, "c": 8.351, "β": 93.07}}, {"method": "PBE+D3", "program": "our DFT code", "values": {"volume": 13.52, "a": 23.025, "b": 3.125, "c": 8.278, "β": 92.6}, "vCPU_hours": 0.82, "longest_run": "Our DFT code, PBE+D3 single point with band energies (22 atoms, 225 k-points, bands at 301 k-points): 35 s on 16 vCPUs (AMD EPYC)"}, {"method": "rev-vdW-DF2", "program": "VASP 6.6.1", "values": {"volume": 13.85, "a": 23.237, "b": 3.154, "c": 8.324, "β": 92.85}}, {"method": "revPBE+D3", "program": "our DFT code", "values": {"volume": 13.3, "a": 22.875, "b": 3.105, "c": 8.246, "β": 92.45}, "vCPU_hours": 0.94, "longest_run": "Our DFT code, revPBE+D3 single point with band energies (22 atoms, 225 k-points, bands at 301 k-points): 49 s on 16 vCPUs (Intel Xeon)"}, {"method": "rVV10", "program": "VASP 6.6.1", "values": {"volume": 14.19, "a": 23.425, "b": 3.18, "c": 8.391, "β": 92.79}}, {"method": "vdW-DF-cx", "program": "VASP 6.6.1", "values": {"volume": 13.72, "a": 23.154, "b": 3.143, "c": 8.307, "β": 92.74}}, {"method": "vdW-DF2", "program": "VASP 6.6.1", "values": {"volume": 14.88}, "notes_on_the_results": {"notes": ["Its relaxed structure has space group C2/m."]}}, {"method": "vdW-DF3-opt2", "program": "VASP 6.6.1", "values": {"volume": 13.82, "a": 23.218, "b": 3.152, "c": 8.318, "β": 92.83}}], "meta-GGAs": [{"method": "MS2", "program": "VASP 6.6.1", "values": {"volume": 13.58, "a": 23.077, "b": 3.128, "c": 8.286, "β": 92.69}}, {"method": "revTPSS", "program": "VASP 6.6.1", "values": {"volume": 13.5, "a": 23.01, "b": 3.119, "c": 8.286, "β": 92.51}}, {"method": "r²SCAN", "program": "our DFT code", "values": {"volume": 13.68, "a": 23.149, "b": 3.141, "c": 8.287, "β": 92.82}, "vCPU_hours": 1.4, "longest_run": "Our DFT code, r²SCAN single point with band energies (22 atoms, 225 k-points, bands at 301 k-points): 60 s on 16 vCPUs (AMD EPYC)"}, {"method": "r²SCAN", "program": "VASP 6.6.1", "values": {"volume": 13.67, "a": 23.144, "b": 3.141, "c": 8.282, "β": 92.84}}, {"method": "r²SCAN+D3", "program": "our DFT code", "values": {"volume": 13.5, "a": 23.038, "b": 3.127, "c": 8.258, "β": 92.73}, "vCPU_hours": 1.8, "longest_run": "Our DFT code, r²SCAN+D3 single point (22 atoms, 400 k-points): 2.1 min on 16 vCPUs (Intel Xeon)"}, {"method": "r²SCAN+D4", "program": "our DFT code", "values": {"volume": 13.57, "a": 23.081, "b": 3.132, "c": 8.269, "β": 92.77}, "vCPU_hours": 1.6, "longest_run": "Our DFT code, r²SCAN+D4 single point with band energies (22 atoms, 225 k-points, bands at 301 k-points): 1.8 min on 16 vCPUs (Intel Xeon)"}, {"method": "r²SCAN+rVV10", "program": "our DFT code", "values": {"volume": 13.61, "a": 23.103, "b": 3.135, "c": 8.277, "β": 92.77}, "vCPU_hours": 1.7, "longest_run": "Our DFT code, r²SCAN+rVV10 single point (22 atoms, 144 k-points, spin-polarised, light settings): 68 s on 16 vCPUs (Intel Xeon)"}], "hybrid functionals": [{"method": "B3LYP", "program": "our DFT code", "values": {"volume": 14.11}, "vCPU_hours": 7.0, "longest_run": "Our DFT code, B3LYP single point (22 atoms, 45 k-points, spin-polarised): 7.5 min on 16 vCPUs (Intel Xeon)", "notes_on_the_results": {"notes": ["Its relaxed structure has space group C2/m."]}}, {"method": "HSE06", "program": "our DFT code", "values": {"volume": 13.56, "a": 23.096, "b": 3.127, "c": 8.272, "β": 92.85}, "vCPU_hours": 6.9, "longest_run": "Our DFT code, HSE06 single point (22 atoms, 45 k-points, spin-polarised): 6.2 min on 16 vCPUs (AMD EPYC)"}, {"method": "HSE06+D3", "program": "our DFT code", "values": {"volume": 13.1, "a": 22.803, "b": 3.087, "c": 8.197, "β": 92.63}, "vCPU_hours": 6.0, "longest_run": "Our DFT code, HSE06+D3 single point (22 atoms, 45 k-points, spin-polarised): 8.1 min on 16 vCPUs (AMD EPYC)"}, {"method": "HSEsol", "program": "our DFT code", "values": {"volume": 13.37, "a": 22.981, "b": 3.111, "c": 8.24, "β": 92.79}, "vCPU_hours": 51, "longest_run": "Our DFT code, HSEsol relaxation (22 atoms, 45 k-points, 7 steps): 2.2 h on 16 vCPUs (AMD EPYC)"}, {"method": "PBE0", "program": "our DFT code", "values": {"volume": 13.55, "a": 23.09, "b": 3.125, "c": 8.272, "β": 92.83}, "vCPU_hours": 9.7, "longest_run": "Our DFT code, PBE0 single point (22 atoms, 45 k-points, spin-polarised): 20 min on 16 vCPUs (Intel Xeon)"}, {"method": "r²SCAN0", "program": "our DFT code", "values": {"volume": 13.42, "a": 23.02, "b": 3.116, "c": 8.241, "β": 92.85}, "vCPU_hours": 7.9, "longest_run": "Our DFT code, r²SCAN0 relaxation (22 atoms, 45 k-points, 6 steps): 9.0 min on 16 vCPUs (Intel Xeon)"}, {"method": "r²SCANh", "program": "our DFT code", "values": {"volume": 13.57, "a": 23.096, "b": 3.13, "c": 8.268, "β": 92.83}, "vCPU_hours": 6.2, "longest_run": "Our DFT code, r²SCANh single point (22 atoms, 45 k-points, spin-polarised): 7.1 min on 16 vCPUs (AMD EPYC)"}]}, "without_a_value": [{"methods": ["HSE06 in VASP"], "why": "Our set-up doesn't run it."}, {"methods": ["AM05 in VASP"], "why": "Our set-up doesn't run it."}, {"methods": ["LAK in VASP"], "why": "Our set-up doesn't run it."}, {"methods": ["PBEsol in VASP"], "why": "Our set-up doesn't run it."}, {"methods": ["r²SCAN in ABINIT"], "why": "It gave no result. Our own script stopped ABINIT's run of band energies, because its log had been silent for 30 minutes. But ABINIT logs only the first k-point of such a run, so it was probably still working. That is listed as an error, though the stop was ours."}, {"methods": ["SCAN in VASP"], "why": "Our set-up doesn't run it."}, {"methods": ["r²SCAN-L in VASP"], "why": "Our set-up doesn't run it."}, {"methods": ["OFR2 in VASP"], "why": "Our set-up doesn't run it."}]}